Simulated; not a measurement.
{"formula": "SrLa2SnN4", "space_group": "Cmcm", "property": "band gap under pressure", "method": {"name": "r²SCAN, from cells of slightly less and more volume with the shape and atoms relaxed, at 0 K", "program": "dft", "known_error": "In our tests of r²SCAN on nine mostly stiff crystals without moments, the gap's dE/d ln V was on average 1.0 eV from the measured one and its dE/dP 7 meV per GPa, though a soft crystal's error per GPa can be many times that."}, "notes": ["The slopes leave out spin–orbit coupling, which can change them."], "caution": "Some of these results are doubtful; see the notes after them.", "structure": {"cell": {"a": 3.638, "b": 12.597, "c": 12.733}, "sites": [["Sr", "4c", 0, 0.1053, 0.25], ["La", "8f", 0, 0.3707, 0.0334], ["Sn", "4c", 0, 0.837, 0.25], ["N", "4a", 0, 0, 0], ["N", "4c", 0, 0.4331, 0.25], ["N", "8f", 0, 0.2617, 0.6224]], "relaxed_in": "r²SCAN", "starting_structure": "a calculated one from the Alexandria database"}, "values": {"gap_slope_with_pressure_meV_per_GPa": 3.3, "gap_slope_with_log_volume_eV": -0.33, "least_direct_gap_slope_with_log_volume_eV": -3.02, "hydrostatic_bulk_modulus_GPa": 102}, "ground_state": {"method": "r²SCAN", "program": "dft", "energy_above_hull_meV_per_atom": 73, "band_gap_eV": 0.83, "band_gap_with_spin_orbit_eV": 0.78, "magnetic_order": "none"}, "notes_on_the_results": {"notes": ["With 2% less and more volume (steps of 0.02 in ln V), and the shape and atoms relaxed, the pressure changes by +2.12 and −1.95 GPa, which is a bulk modulus of 102 GPa. Each 1% of volume changes a by 0.32%, b by 0.35% and c by 0.33%.", "The r²SCAN gap changes by +6 meV when squeezed and by −7 meV when stretched, so dE/d ln V is −0.33 eV and dE/dP is 3.3 meV per GPa.", "The least direct gap changes by +61 meV when squeezed and by −60 meV when stretched, so its dE/d ln V is −3.02 eV and its dE/dP is 29.7 meV per GPa.", "A slope of under 1 eV in the volume is within the method's error, so even its sign is unsure.", "The remaining notes are on the crystal's structure and ground state.", "At its size, the gap in r²SCAN is typically 20 to 40% too narrow, by our tests, and can be under half the real one."]}, "run_times": {"this_property": ["r²SCAN relaxation in a fixed cell, 6 runs (16 atoms, 180 k-points): from 9 s (1 step) to 31 s (5 steps) on 16 vCPUs, summing to 1.9 min.", "r²SCAN single point with band energies, 2 runs (16 atoms, 80 k-points, bands at 31 k-points): 21 to 57 s each on 4 vCPUs.", "r²SCAN single point with band energies (16 atoms, 80 k-points, bands at 31 k-points): 8 s on 16 vCPUs (Intel Xeon).", "Together these used 37 vCPU-minutes."]}}